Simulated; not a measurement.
{"formula": "RbNbB2O6", "space_group": "Pmn2_1", "property": "relaxed structure and formation energy", "method": {"name": "r²SCAN", "program": "dft", "known_error": "On oxides and halides in our tests, it missed measured formation enthalpies by 0.07 eV per atom and volumes by 1% on average. Its competing phases and elements may have used any of our builds. Put on one zero, their energies agreed within 0.13 meV per atom in nine of ten, but about one magnetic run in fifty ended in another state."}, "notes": ["The hull is built from a list of measured and predicted phases of these elements, in the same method. Most of those were relaxed by a learned potential and then loosely by DFT, which in a few left the potential's cell as it was.", "In our tests the cohesive energies of 22 transition metals missed by 0.4 eV per atom on average, and a compound carries its elements' errors in proportion.", "A label such as O1 counts that element's sites, in the structure's order.", "The formation energy is relative to bcc Rb, bcc Nb, α-rhombohedral B and O₂ molecules.", "In a wide-gap oxide of Ti, V, Nb, Ta, Mo or W, the gap in r²SCAN is typically 0 to 15% below the measured edge of absorption, by our tests."], "caution": "Some of these results are doubtful; see the notes after them.", "values": {"formation_energy_eV_per_atom": -2.704, "energy_above_hull_meV_per_atom": 0, "cohesive_energy_eV_per_atom": 6.36, "band_gap_eV": 3.82, "gap_is_direct": false, "least_direct_gap_eV": 4.0, "density_g_per_cm3": 3.49, "volume_Å3_per_atom": 14.07, "magnetic_order": "none", "dimensions_of_bonding": 3, "is_polar": true, "nearest_neighbours_Å": {"B–O": 1.35, "Nb–O": 1.79, "Rb–O": 2.98}, "neighbours": {"Rb": "8 O at 2.98 to 3.32 Å [2 more O at 3.66 Å]", "Nb": "6 O at 1.79 to 2.18 Å [NbO₆ octahedron, uneven bonds, angles 83 to 97°]", "B": "3 O (2 at 1.35 and 1 at 1.40 Å)", "O1": "2 B at 1.40 Å (124° apart) and 2 Rb at 3.08 Å", "O2": "2 Nb at 1.79 and 2.18 Å (179° apart)", "O3": "1 B at 1.35 Å, 1 Nb at 2.02 Å (B–O–Nb 131°) and 2 Rb at 2.98 and 3.32 Å", "O4": "1 B at 1.35 Å, 1 Nb at 1.96 Å (B–O–Nb 162°) and 1 Rb at 3.09 Å"}, "shortest_distances_of_other_pairs_Å": {"Rb–B": 3.51, "Rb–Nb": 3.91, "Rb–Rb": 3.97, "Nb–Nb": 3.97}, "lowest_mixture_of_other_formulas": [{"formula": "Rb3Nb3O6(BO3)2", "space_group": "P31m", "share_of_atoms": 0.452, "formation_energy_eV_per_atom": -2.734, "structure_is_by_analogy": true}, {"formula": "Rb5B19O31", "space_group": "C2/c", "share_of_atoms": 0.355, "formation_energy_eV_per_atom": -2.592, "structure_is_from": "the Materials Project"}, {"formula": "NbBO4", "space_group": "I4_1/amd", "share_of_atoms": 0.194, "formation_energy_eV_per_atom": -2.798, "structure_is_from": "the Materials Project"}], "energy_above_that_mixture_meV_per_atom": -8}, "measured": ["Measured on RbNbB2O6 (Pc): volume 13.71 Å³/atom (diffraction)."], "structure": {"cell": {"a": 7.482, "b": 3.971, "c": 9.471}, "sites": [["Rb", "2a", 0, 0.0467, 0], ["Nb", "2a", 0, 0.3229, 0.3962], ["B", "4b", 0.1652, 0.5172, 0.6837], ["O", "2a", 0, 0.5483, 0.7515], ["O", "2a", 0, 0.8714, 0.3972], ["O", "4b", 0.1811, 0.3862, 0.5525], ["O", "4b", 0.1906, 0.368, 0.2555]], "relaxed_in": "r²SCAN", "before_relaxation": {"source": "a calculated one from the Materials Cloud three-dimensional crystals database, as copied in the data set Massive Atomic Diversity", "space_group": "Pmn2_1", "cell": {"a": 7.495, "b": 3.961, "c": 9.482}, "sites": [["Rb", "2a", 0, 0.0389, 0], ["Nb", "2a", 0, 0.3269, 0.3929], ["B", "4b", 0.1649, 0.5156, 0.6812], ["O", "2a", 0, 0.545, 0.7501], ["O", "2a", 0, 0.8715, 0.3934], ["O", "4b", 0.1804, 0.3879, 0.549], ["O", "4b", 0.1902, 0.3711, 0.253]]}}, "notes_on_the_results": {"notes": ["A learned potential took the relaxation's first steps, and DFT finished it. Its relaxation looked for no distortion of lower symmetry, except any that an order of spins or orbitals brings. A separate calculation of its harmonic phonons, in the same method, gave an imaginary mode. That may mean that the crystal would distort at 0 K. These values are for the structure as given.", "Through its 6 O, Nb shares corners with 2 Nb (Nb–O–Nb 179°) and 4 B. Through its 3 O, B shares corners with 2 Nb and 1 B (B–O–B 124°). That count leaves out Rb.", "Another structure of this formula, in space group Pc, lies 1 meV per atom below the crystal, which counts as a tie, and its volume is about 2% smaller.", "No moments survive from a start with parallel spins.", "The band gap is indirect, from the zone-boundary point k = (0, 0.5, 0) to Γ. The least direct gap lies at Γ. Here k is in the reciprocal axes of the conventional cell."]}, "run_times": {"relaxation_and_ground_state": ["r²SCAN single point (20 atoms, 36 k-points, spin-polarised): 3 s on one H100 GPU.", "r²SCAN single point (20 atoms, 144 k-points): 22 s on 4 vCPUs (Intel Xeon 6975P-C).", "r²SCAN relaxation (20 atoms, 36 k-points, 7 steps): 34 s on 4 vCPUs (Intel Xeon Platinum 8259CL).", "r²SCAN single point with band energies, 2 runs (20 atoms, 36 k-points): 12 s (bands at 22 k-points) and 37 s (bands at 64 k-points) on 4 vCPUs.", "Together these used 7.0 vCPU-minutes and 3 s of an H100."]}}